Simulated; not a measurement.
{"formula": "ZnAl2", "space_group": "Pnma", "property": "optical response and colour of a metal", "method": {"name": "r²SCAN", "program": "dft", "known_error": "In our tests on 21 metals, its reflectance near 633 nm missed the measured one by 4 percentage points in the median, but by 19 to 28 in copper, TiN and AuAl₂, and in an earlier test by 38 in VN."}, "notes": ["The spectrum is that of independent particles, without local fields or spin–orbit coupling. The free electrons' damping isn't calculated, but taken as 0.1 eV. The transitions between bands are smeared by 0.1 eV, and their lifetimes, which would smooth peaks and dips, are left out.", "A reflectance is a flat surface's at normal incidence, and the colour is that of its mirror reflection in daylight. They and ε are means over polarisations. The film is free-standing and has that mean ε, and the sunlight is AM1.5G. The sphere is far smaller than the wavelength, and a value for a range is a mean over photon energy. The dip is the lowest clear local minimum from 390 to 750 nm, and its place is only rough.", "The lowest plasmon is taken as the first energy at which ε₁ rises through zero with an ε₂ under 2, or under 5 if that zero is sharp. The strongest peak of energy loss can lie far higher. Over 8 eV ε₁ often grazes zero, so the plasmon can be many eV wide, and another zero could have counted. Its energy hasn't been tested against measurement."], "caution": "The crystal's structure or ground state is in some doubt; see the notes after the results.", "structure": {"cell": {"a": 5.606, "b": 3.972, "c": 8.395}, "sites": [["Zn", "4c", 0.1273, 0.25, 0.0839], ["Al", "4c", 0.121, 0.25, 0.7533], ["Al", "4c", 0.1267, 0.25, 0.4178]], "relaxed_in": "r²SCAN", "starting_structure": "a calculated one from the Alexandria database"}, "values": {"unscreened_plasma_energy_of_free_electrons_eV": 11.08, "least_unscreened_plasma_energy_over_polarisations_eV": 10.79, "polarisation_of_plasmon_and_onset": "none, as they are those of the mean ε", "lowest_plasmon_eV": 15.54, "interband_onset_eV": null, "reflectance_percent": {"450 nm": 87, "550 nm": 85, "633 nm": 79, "650 nm": 77}, "permittivity_at_633_nm": {"ε1": -34, "ε2": 45}, "dip_in_reflectance": {"wavelength_nm": 690, "reflectance_percent": 73}, "interband_ε2": {"0.5 eV": 105, "0.75 eV": 37, "1 eV": 17, "1.25 eV": 11, "1.5 eV": 12, "2 eV": 42, "3 eV": 8.8, "5 eV": 1.4}, "plasmonic_quality_−ε1/ε2_at_633_nm": 0.74, "colour_CIELAB": {"L*": 94, "a*": -2, "b*": -2, "C*": 3}, "sunlight_absorbed_by_an_opaque_piece_percent": 12, "daylight_through_a_10_nm_film_percent": 7, "width_of_hyperbolic_range_eV": 0.0, "absorption_of_a_small_sphere_in_water_um2_per_um3": {"400 to 700 nm": 3.8, "700 to 1350 nm": 1.3}, "mean_interband_ε2_from_800_to_2500_nm": 28}, "ground_state": {"method": "r²SCAN", "program": "dft", "energy_above_hull_meV_per_atom": 43, "magnetic_order": "none"}, "notes_on_the_results": {"notes": ["The free electrons' plasma energy is 11.08 eV (10.9 along a, 11.6 along b and 10.8 along c). With the transitions between bands, the lowest plasmon lies at 15.54 eV, where the mean ε₁ rises through zero and ε₂, with the free electrons' part, is 0.26.", "Up to 8 eV, the mean ε₂ of the transitions between bands has a local peak of 44 at 2.0 eV. It is already over 1 at 0.3 eV, the lowest energy that is looked at, so no onset is given. A clear window, in which it stays under 1 just above the plasmon, is looked for only where the plasmon lies under 5 eV.", "At 633 nm, depending on the polarisation, it reflects 79% along a, 80% along b and 78% along c, a contrast of 2 points.", "Between 0.5 and 5 eV, a small sphere of it in water absorbs with its most prominent peak at 1.74 eV, where its cross-section for each volume is 4.7 μm² per μm³ and ε is −18 + 27i for the polarisation that absorbs most. By 5 eV that cross-section has risen further, to 28. The sphere's plasmon needs ε₁ near −3.5 and a small ε₂.", "The remaining notes are on the crystal's structure and ground state.", "Another structure of this formula, one from the Materials Project in space group P-3m1, lies 17 meV per atom below the crystal."]}, "run_times": {"this_property": ["r²SCAN single point with independent-particle optics (12 atoms, 320 k-points, 160-point k-mesh for the optics, 99 bands, k·p interpolation between the k-points): 2.5 min on 4 vCPUs (Intel Xeon)."]}}